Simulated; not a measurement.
{"formula": "Ba2HOBr", "space_group": "Cmme", "property": "orbital make-up of the electronic states", "method": {"name": "r²SCAN+rVV10, with Löwdin's projections of the states", "program": "our DFT code", "known_error": "In our tests on 61 crystals, our DFT code and VASP agreed within 0.05 eV on a centre and 1 point on a share nine times in ten, but another choice of orbitals often changes a share by 10 to 60% of itself, and typically moves a centre by 0.1 eV, or by 0.3 for an early metal's d and 0.7 for a metal's p."}, "notes": ["Our DFT code projects the states on free atoms' orbitals, made orthogonal by Löwdin's method, and our own script averages over energy, so counts and shares are approximate.", "A shell's centre is the mean energy of the middle 80% of its filled states, over all its element's atoms, and its marks are the means around their 10% and 90% points. Its count includes its share of the bonds, so a formally empty shell has one too.", "What a shell has below the lowest energy that is counted, as in the 2s bands of N, O and F, is left out, so its count can be short.", "Energies are from the valence-band top, and states are counted down to −12 eV, or −17 for Ba 5p. A shell may have gaps between its marks, so its centre is a mean and needn't be a level. Weight in a distant band can pull a mark far out, and the centre too.", "The shares of the highest filled and the lowest empty state are means over any states that are degenerate with them. Those within 0.3 eV can differ, since a flatter band nearby can outweigh that state.", "The rest of the states lies in shells that aren't named, such as most elements' outer s, or in no orbital, as between the atoms. Most metals' empty p shells aren't projected on, so their neighbours' counts and shares take in part of that weight.", "The empty d shell of Ba is projected on for the shares, and not for the counts.", "The d shell of Ba is wide enough to take in part of the neighbours' states, so its weight in the filled states can be too high.", "These states are calculated without spin–orbit coupling, which would split Ba 5p and Br 4p.", "The remaining notes are on the crystal's structure and ground state.", "The gap in r²SCAN+rVV10 is typically 20 to 30% too narrow, by our tests."], "structure": {"cell": {"a": 6.175, "b": 13.718, "c": 6.072}, "sites": [["Ba", "8m", 0, 0.0977, 0.2257], ["O", "4a", 0.25, 0, 0], ["H", "4b", 0.25, 0, 0.5], ["Br", "4g", 0, 0.25, 0.7488]], "relaxed_in": "r²SCAN+rVV10", "starting_structure": "a calculated one, made by putting other elements into a structure from the Materials Project or the Crystallography Open Database and relaxing it with the learned potential PET-OMat"}, "values": {"filled_shells": {"Ba 5p": {"electrons_per_atom": 6.0, "centre_eV": -10.92, "lower_mark_eV": -11.4, "upper_mark_eV": -9.9}, "O 2p": {"electrons_per_atom": 5.4, "centre_eV": -0.68, "lower_mark_eV": -2.4, "upper_mark_eV": -0.3}, "H 1s": {"electrons_per_atom": 1.7, "centre_eV": -0.57, "lower_mark_eV": -2.6, "upper_mark_eV": -0.1}, "Br 4p": {"electrons_per_atom": 5.8, "centre_eV": -2.5, "lower_mark_eV": -2.9, "upper_mark_eV": -2.0}}, "shares_within_0.3_eV_of_the_valence_band_top_percent": {"O 2p": 44, "H 1s": 31, "Ba 5d": 17, "Br 4p": 1, "the rest": 6}, "shares_within_0.3_eV_of_the_conduction_band_bottom_percent": {"Ba 5d": 70, "O 2p": 4, "Br 4p": 1, "the rest": 25}, "shares_of_the_highest_filled_state_percent": {"O 2p": 47, "H 1s": 31, "Ba 5d": 16, "the rest": 6}, "shares_of_the_lowest_empty_state_percent": {"Ba 5d": 69, "O 2p": 3, "the rest": 27}}, "ground_state": {"method": "r²SCAN+rVV10", "program": "our DFT code", "energy_above_hull_meV_per_atom": 0, "magnetic_order": "none"}, "notes_on_the_results": {"notes": ["The highest energy at which Ba 5p holds most of the states is −9.83 eV, and the next band begins 6.70 eV above that."]}, "run_times": {"this_property": ["Our DFT code, r²SCAN+rVV10 single point with density of states, 2 runs (10 atoms, 100 k-points, 900-point k-mesh for the density of states): 26 to 29 s each on 16 vCPUs (Intel Xeon).", "Of these, the runs added for the analysis of the shells (methods run: r²SCAN+rVV10) used 7.7 vCPU-minutes.", "Of these, the runs added for the analysis of the band edges (methods run: r²SCAN+rVV10) used 6.9 vCPU-minutes.", "A calculation may also rest on runs that weren't added for it."]}}